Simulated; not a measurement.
{"series": "the step X–Y + H₂O → X–OH + H–Y (X and Y are the bond's own atoms), at the bonds of one interface in a stack of HfO₂/nitrided SiO₂ on Si(001), at interface 2, the first interface of SiO₂ with HfO₂", "what_changes": "the bond", "about": "These values are gathered from the members' own records, and the series may have further members that aren't given here. A pair of members is compared in the methods that have both. The methods disagree on it if two put it in opposite orders, each by more than any stated margin, and it's otherwise too close to tell if one is within that margin. Signs are counted likewise. A percentage is null where the mean size is within the margin. Agreement between methods doesn't show that they're right.", "quantities": [{"quantity": "the barrier from the start, in eV", "methods_and_checks": ["Plane-wave PAW DFT, with waves that fade out about a cutoff of 510 eV and end at 561, the one k-point (¼, ¼, ¼) and 0.01 eV of Gaussian smearing. A learned potential proposed each route, and r²SCAN and HSE06 each relaxed its ends and its elastic band, unless a member's note says otherwise. The other hybrids are single points on HSE06's path, and the other functionals on r²SCAN's. Each member has its own lowest route, so the partner atoms can differ, as well as what the series changes. A route has a start and an end. Each is this route's own local minimum, with the reactants or the products side by side, and their lowest form can lie well under it. Against 10 measured activation energies of H₂'s reaction with dangling bonds and of the H's loss, with zero-point terms, HSE06 was 0.35 eV off on average (16% of their size). That missed our marks, but beat predicting no change between like cases. The others' mean misses were: HISS 0.36 eV (17%), r²SCAN 0.39 eV (18%). At the Si and Ge of a channel, its barriers counted from H₂ in the gas were on average 0.33 eV too low (21%), and its energies to free an H atom 0.48 eV too high (18%). Some of the measured barriers count from H₂ dissolved in the oxide, which could move that first error by 0.1 eV (6%) either way. Those are all in Si, SiGe, SiC or SiO₂, and no other material's, passivant's or step's energy was checked."], "members": [{"member": "one of the stack's own Hf–O bonds, at Hf250–O208, 1.1 Å into the amorphous SiO₂ from interface 2, the first interface of SiO₂ with HfO₂", "note": "In HSE06 and r²SCAN the end lies under 0.03 eV below the top, and so is hardly a minimum.", "HSE06": 2.17, "HISS": 2.18, "r²SCAN": 2.12, "r²SCAN+rVV10": 2.08, "RPBE": 2.39}, {"member": "one of the stack's own Si–O bonds, at Si138–O270, 1.4 Å into the amorphous SiO₂ from interface 2, the first interface of SiO₂ with HfO₂", "note": "In r²SCAN another route's start, with the reactants placed otherwise, lies 0.29 eV under this one's, so the barrier from there is that much higher. The two paths differ in whether N159–Hf205 changes, so some of the functionals' spread may come from that.", "HSE06": 1.04, "HISS": 1.05, "r²SCAN": 1.04, "r²SCAN+rVV10": 1.04, "RPBE": 1.08}], "agreement": {"margin": 0.05, "all methods": {"on_each_member's_sign": {"agree": 2, "disagree": 0}, "on_each_pair's_order": {"agree": 1, "disagree": 0}}, "HISS against HSE06": {"on_each_member's_sign": {"agree": 2, "disagree": 0}, "on_each_pair's_order": {"agree": 1, "disagree": 0}, "mean_difference": 0.01, "mean_absolute_difference_as_percent_of_the_mean_size": 0.6, "mean_absolute_difference_in_changes_between_members_as_percent_of_their_mean_size": 0.0}, "r²SCAN against HSE06": {"on_each_member's_sign": {"agree": 2, "disagree": 0}, "on_each_pair's_order": {"agree": 1, "disagree": 0}, "mean_difference": -0.025, "mean_absolute_difference_as_percent_of_the_mean_size": 1.6, "mean_absolute_difference_in_changes_between_members_as_percent_of_their_mean_size": 4.4}, "r²SCAN+rVV10 against HSE06": {"on_each_member's_sign": {"agree": 2, "disagree": 0}, "on_each_pair's_order": {"agree": 1, "disagree": 0}, "mean_difference": -0.045, "mean_absolute_difference_as_percent_of_the_mean_size": 2.8, "mean_absolute_difference_in_changes_between_members_as_percent_of_their_mean_size": 8.0}, "RPBE against HSE06": {"on_each_member's_sign": {"agree": 2, "disagree": 0}, "on_each_pair's_order": {"agree": 1, "disagree": 0}, "mean_difference": 0.13, "mean_absolute_difference_as_percent_of_the_mean_size": 8.1, "mean_absolute_difference_in_changes_between_members_as_percent_of_their_mean_size": 15.9}}}, {"quantity": "the reverse barrier, in eV", "methods_and_checks": ["Plane-wave PAW DFT, with waves that fade out about a cutoff of 510 eV and end at 561, the one k-point (¼, ¼, ¼) and 0.01 eV of Gaussian smearing. A learned potential proposed each route, and r²SCAN and HSE06 each relaxed its ends and its elastic band, unless a member's note says otherwise. The other hybrids are single points on HSE06's path, and the other functionals on r²SCAN's. Each member has its own lowest route, so the partner atoms can differ, as well as what the series changes. A route has a start and an end. Each is this route's own local minimum, with the reactants or the products side by side, and their lowest form can lie well under it. Against 10 measured activation energies of H₂'s reaction with dangling bonds and of the H's loss, with zero-point terms, HSE06 was 0.35 eV off on average (16% of their size). That missed our marks, but beat predicting no change between like cases. The others' mean misses were: HISS 0.36 eV (17%), r²SCAN 0.39 eV (18%). At the Si and Ge of a channel, its barriers counted from H₂ in the gas were on average 0.33 eV too low (21%), and its energies to free an H atom 0.48 eV too high (18%). Some of the measured barriers count from H₂ dissolved in the oxide, which could move that first error by 0.1 eV (6%) either way. Those are all in Si, SiGe, SiC or SiO₂, and no other material's, passivant's or step's energy was checked."], "members": [{"member": "one of the stack's own Hf–O bonds, at Hf250–O208, 1.1 Å into the amorphous SiO₂ from interface 2, the first interface of SiO₂ with HfO₂", "note": "In HSE06 and r²SCAN the end lies under 0.03 eV below the top, and so is hardly a minimum.", "HSE06": 0.0, "HISS": 0.0, "r²SCAN": 0.0, "r²SCAN+rVV10": 0.0, "RPBE": 0.0}, {"member": "one of the stack's own Si–O bonds, at Si138–O270, 1.4 Å into the amorphous SiO₂ from interface 2, the first interface of SiO₂ with HfO₂", "note": "In r²SCAN another route's start, with the reactants placed otherwise, lies 0.29 eV under this one's, so the barrier from there is that much higher. The two paths differ in whether N159–Hf205 changes, so some of the functionals' spread may come from that.", "HSE06": 0.41, "HISS": 0.38, "r²SCAN": 0.41, "r²SCAN+rVV10": 0.4, "RPBE": 0.47}], "agreement": {"margin": 0.05, "all methods": {"on_each_member's_sign": {"agree": 1, "disagree": 0, "too_close_to_tell": 1}, "on_each_pair's_order": {"agree": 1, "disagree": 0}}, "HISS against HSE06": {"on_each_member's_sign": {"agree": 1, "disagree": 0, "too_close_to_tell": 1}, "on_each_pair's_order": {"agree": 1, "disagree": 0}, "mean_difference": -0.015, "mean_absolute_difference_as_percent_of_the_mean_size": 7.3, "mean_absolute_difference_in_changes_between_members_as_percent_of_their_mean_size": 7.3}, "r²SCAN against HSE06": {"on_each_member's_sign": {"agree": 1, "disagree": 0, "too_close_to_tell": 1}, "on_each_pair's_order": {"agree": 1, "disagree": 0}, "mean_difference": 0.0, "mean_absolute_difference_as_percent_of_the_mean_size": 0.0, "mean_absolute_difference_in_changes_between_members_as_percent_of_their_mean_size": 0.0}, "r²SCAN+rVV10 against HSE06": {"on_each_member's_sign": {"agree": 1, "disagree": 0, "too_close_to_tell": 1}, "on_each_pair's_order": {"agree": 1, "disagree": 0}, "mean_difference": -0.005, "mean_absolute_difference_as_percent_of_the_mean_size": 2.4, "mean_absolute_difference_in_changes_between_members_as_percent_of_their_mean_size": 2.4}, "RPBE against HSE06": {"on_each_member's_sign": {"agree": 1, "disagree": 0, "too_close_to_tell": 1}, "on_each_pair's_order": {"agree": 1, "disagree": 0}, "mean_difference": 0.03, "mean_absolute_difference_as_percent_of_the_mean_size": 14.6, "mean_absolute_difference_in_changes_between_members_as_percent_of_their_mean_size": 14.6}}}, {"quantity": "the reaction energy, in eV", "methods_and_checks": ["Plane-wave PAW DFT, with waves that fade out about a cutoff of 510 eV and end at 561, the one k-point (¼, ¼, ¼) and 0.01 eV of Gaussian smearing. A learned potential proposed each route, and r²SCAN and HSE06 each relaxed its ends and its elastic band, unless a member's note says otherwise. The other hybrids are single points on HSE06's path, and the other functionals on r²SCAN's. Each member has its own lowest route, so the partner atoms can differ, as well as what the series changes. A route has a start and an end. Each is this route's own local minimum, with the reactants or the products side by side, and their lowest form can lie well under it. Against 10 measured activation energies of H₂'s reaction with dangling bonds and of the H's loss, with zero-point terms, HSE06 was 0.35 eV off on average (16% of their size). That missed our marks, but beat predicting no change between like cases. The others' mean misses were: HISS 0.36 eV (17%), r²SCAN 0.39 eV (18%). At the Si and Ge of a channel, its barriers counted from H₂ in the gas were on average 0.33 eV too low (21%), and its energies to free an H atom 0.48 eV too high (18%). Some of the measured barriers count from H₂ dissolved in the oxide, which could move that first error by 0.1 eV (6%) either way. Those are all in Si, SiGe, SiC or SiO₂, and no other material's, passivant's or step's energy was checked."], "members": [{"member": "one of the stack's own Hf–O bonds, at Hf250–O208, 1.1 Å into the amorphous SiO₂ from interface 2, the first interface of SiO₂ with HfO₂", "note": "In HSE06 and r²SCAN the end lies under 0.03 eV below the top, and so is hardly a minimum.", "HSE06": 2.17, "HISS": 2.18, "r²SCAN": 2.12, "r²SCAN+rVV10": 2.08, "RPBE": 2.39}, {"member": "one of the stack's own Si–O bonds, at Si138–O270, 1.4 Å into the amorphous SiO₂ from interface 2, the first interface of SiO₂ with HfO₂", "note": "In r²SCAN another route's start, with the reactants placed otherwise, lies 0.29 eV under this one's, so the barrier from there is that much higher. The two paths differ in whether N159–Hf205 changes, so some of the functionals' spread may come from that.", "HSE06": 0.62, "HISS": 0.67, "r²SCAN": 0.63, "r²SCAN+rVV10": 0.63, "RPBE": 0.62}], "agreement": {"margin": 0.05, "all methods": {"on_each_member's_sign": {"agree": 2, "disagree": 0}, "on_each_pair's_order": {"agree": 1, "disagree": 0}}, "HISS against HSE06": {"on_each_member's_sign": {"agree": 2, "disagree": 0}, "on_each_pair's_order": {"agree": 1, "disagree": 0}, "mean_difference": 0.03, "mean_absolute_difference_as_percent_of_the_mean_size": 2.2, "mean_absolute_difference_in_changes_between_members_as_percent_of_their_mean_size": 2.6}, "r²SCAN against HSE06": {"on_each_member's_sign": {"agree": 2, "disagree": 0}, "on_each_pair's_order": {"agree": 1, "disagree": 0}, "mean_difference": -0.02, "mean_absolute_difference_as_percent_of_the_mean_size": 2.2, "mean_absolute_difference_in_changes_between_members_as_percent_of_their_mean_size": 3.9}, "r²SCAN+rVV10 against HSE06": {"on_each_member's_sign": {"agree": 2, "disagree": 0}, "on_each_pair's_order": {"agree": 1, "disagree": 0}, "mean_difference": -0.04, "mean_absolute_difference_as_percent_of_the_mean_size": 3.6, "mean_absolute_difference_in_changes_between_members_as_percent_of_their_mean_size": 6.5}, "RPBE against HSE06": {"on_each_member's_sign": {"agree": 2, "disagree": 0}, "on_each_pair's_order": {"agree": 1, "disagree": 0}, "mean_difference": 0.11, "mean_absolute_difference_as_percent_of_the_mean_size": 7.9, "mean_absolute_difference_in_changes_between_members_as_percent_of_their_mean_size": 14.2}}}, {"quantity": "the top's height over the separated reactants, with the site neutral, any molecule in the gas and any carrier at the band edge of Si, in eV", "methods_and_checks": ["Plane-wave PAW DFT, with waves that fade out about a cutoff of 510 eV and end at 561, the one k-point (¼, ¼, ¼) and 0.01 eV of Gaussian smearing. A learned potential proposed each route, and r²SCAN and HSE06 each relaxed its ends and its elastic band, unless a member's note says otherwise. The other hybrids are single points on HSE06's path, and the other functionals on r²SCAN's. Each member has its own lowest route, so the partner atoms can differ, as well as what the series changes. A route has a start and an end. Each is this route's own local minimum, with the reactants or the products side by side, and their lowest form can lie well under it. Against 10 measured activation energies of H₂'s reaction with dangling bonds and of the H's loss, with zero-point terms, HSE06 was 0.35 eV off on average (16% of their size). That missed our marks, but beat predicting no change between like cases. The others' mean misses were: HISS 0.36 eV (17%), r²SCAN 0.39 eV (18%). At the Si and Ge of a channel, its barriers counted from H₂ in the gas were on average 0.33 eV too low (21%), and its energies to free an H atom 0.48 eV too high (18%). Some of the measured barriers count from H₂ dissolved in the oxide, which could move that first error by 0.1 eV (6%) either way. Those are all in Si, SiGe, SiC or SiO₂, and no other material's, passivant's or step's energy was checked."], "members": [{"member": "one of the stack's own Hf–O bonds, at Hf250–O208, 1.1 Å into the amorphous SiO₂ from interface 2, the first interface of SiO₂ with HfO₂", "note": "In HSE06 and r²SCAN the end lies under 0.03 eV below the top, and so is hardly a minimum.", "HSE06": 2.02, "HISS": 1.97, "r²SCAN": 1.72, "r²SCAN+rVV10": 1.46, "RPBE": 2.62}, {"member": "one of the stack's own Si–O bonds, at Si138–O270, 1.4 Å into the amorphous SiO₂ from interface 2, the first interface of SiO₂ with HfO₂", "note": "In r²SCAN another route's start, with the reactants placed otherwise, lies 0.29 eV under this one's, so the barrier from there is that much higher. The two paths differ in whether N159–Hf205 changes, so some of the functionals' spread may come from that.", "HSE06": 1.0, "HISS": 0.95, "r²SCAN": 0.79, "r²SCAN+rVV10": 0.58, "RPBE": 1.43}], "agreement": {"margin": 0.05, "all methods": {"on_each_member's_sign": {"agree": 2, "disagree": 0}, "on_each_pair's_order": {"agree": 1, "disagree": 0}}, "HISS against HSE06": {"on_each_member's_sign": {"agree": 2, "disagree": 0}, "on_each_pair's_order": {"agree": 1, "disagree": 0}, "mean_difference": -0.05, "mean_absolute_difference_as_percent_of_the_mean_size": 3.3, "mean_absolute_difference_in_changes_between_members_as_percent_of_their_mean_size": 0.0}, "r²SCAN against HSE06": {"on_each_member's_sign": {"agree": 2, "disagree": 0}, "on_each_pair's_order": {"agree": 1, "disagree": 0}, "mean_difference": -0.255, "mean_absolute_difference_as_percent_of_the_mean_size": 16.9, "mean_absolute_difference_in_changes_between_members_as_percent_of_their_mean_size": 8.8}, "r²SCAN+rVV10 against HSE06": {"on_each_member's_sign": {"agree": 2, "disagree": 0}, "on_each_pair's_order": {"agree": 1, "disagree": 0}, "mean_difference": -0.49, "mean_absolute_difference_as_percent_of_the_mean_size": 32.5, "mean_absolute_difference_in_changes_between_members_as_percent_of_their_mean_size": 13.7}, "RPBE against HSE06": {"on_each_member's_sign": {"agree": 2, "disagree": 0}, "on_each_pair's_order": {"agree": 1, "disagree": 0}, "mean_difference": 0.515, "mean_absolute_difference_as_percent_of_the_mean_size": 34.1, "mean_absolute_difference_in_changes_between_members_as_percent_of_their_mean_size": 16.7}}}]}